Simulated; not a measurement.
{"title": "The residual resistivity of amorphous Sc20Al80", "composition, at.%": {"Sc": 20.0, "Al": 80.0}, "series": ["The residual resistivity of amorphous Sc–Al"], "method": "The Kubo–Greenwood formula, summed by our own script on the levels and velocities of plane-wave PAW DFT in VASP 6.6.1, in r²SCAN, PBEsol and LDA, all on structures that PBEsol relaxed at 400 eV on 2×2×2 k-points. Each method has one self-consistent run on each cell, on 8 other inequivalent k-points, at 400 eV, with a Gaussian smearing of 0.1 eV and the PBE PAW datasets Al and Sc_sv. The runs have no spin, and no moments were tried. A periodic cell conducts perfectly by itself, so each one's conductivity, as a mean over directions, was summed with an added scattering rate η of 0.1 to 0.5 eV (a Lorentzian's half width), and fitted to 1/(ρ + aη) + cη. The result is the cells' mean ρ, and the extrapolation is our own. The atoms are at rest, so it leaves out phonons, as well as grain boundaries, surfaces, spin–orbit coupling and localisation beyond the cell.", "structures found by": "Three glasses of 140 atoms in a cube were quenched on the learned potential PET-MAD-XS, which has no spin, with every mass set to 40 u. Each random packing was held at 3200 K for 4 ps, cooled to 960 K at a fixed volume, in 20 ps, and then further at zero pressure. The learned potential PET-MAD relaxed its atoms, and PBEsol then relaxed those and its volume. That is a far faster quench than any real one, and a deposited film may be less dense, differently ordered, partly crystalline or of several phases.", "our tests": "We haven't tested the size of the glass's cell, or the speed of its quench.", "lab check": "This method missed its lab check on glasses. r²SCAN (or PBEsol, for one with moments) was off by a factor of 1.5 on average, where our limit for passing is 1.35, against the measured resistivities of 14 amorphous alloys of transition metals with Si, Al or N. It was too low for 12 of them, and sevenfold too low for the richest in Si. It also put two of Ti with Si in the wrong order, among three pairs that differ only in composition. All were of two elements, only one had N, and none had Cu, Ru, Rh, Ir, B, C, O or two transition metals.", "results": {"r²SCAN": {"the residual resistivity, in µΩ·cm": 94.2, "the same from each cell alone, µΩ·cm": [91.7, 94.3, 96.5], "the same from η of 0.2 to 0.6 eV, µΩ·cm": 94.1, "states at the Fermi level, per eV and atom": 0.46}, "PBEsol": {"the residual resistivity, in µΩ·cm": 91.5, "the same from each cell alone, µΩ·cm": [89.6, 91.2, 93.5], "the same from η of 0.2 to 0.6 eV, µΩ·cm": 91.4, "states at the Fermi level, per eV and atom": 0.51}, "LDA": {"the residual resistivity, in µΩ·cm": 92.4, "the same from each cell alone, µΩ·cm": [90.7, 92.0, 94.6], "the same from η of 0.2 to 0.6 eV, µΩ·cm": 92.4, "states at the Fermi level, per eV and atom": 0.51}}, "the methods' range, as % of their mean": 3, "each element's rough share of the states at the Fermi level within the atoms' spheres, in r²SCAN, %": {"Sc": 65, "Al": 35}, "the relaxed cells, in PBEsol": {"density, g/cm³": 2.85, "shortest and typical distance from an atom of the first element to the nearest of the second, Å": {"Sc–Sc": [3.03, 3.34], "Sc–Al": [2.66, 2.84], "Al–Al": [2.52, 2.64]}}, "the first cell": {"vectors, Å": [[13.56, 0.0, 0.0], [0.0, 13.56, 0.0], [0.0, 0.0, 13.56]], "atoms, Å": [["Al", 5.24, 5.26, 1.92], ["Al", 1.61, 8.41, 0.93], ["Al", 13.05, 6.83, 0.39], ["Al", 7.25, 8.09, 5.46], ["Al", 0.74, 7.26, 8.25], ["Al", 10.78, 3.98, 2.79], ["Al", 13.26, 10.06, 2.05], ["Al", 10.11, 7.44, 9.29], ["Al", 7.99, 5.94, 10.06], ["Al", 3.3, 6.86, 8.77], ["Al", 10.19, 8.69, 11.69], ["Al", 1.7, 0.13, 4.56], ["Al", 8.36, 3.97, 12.04], ["Al", 11.69, 0.1, 11.54], ["Al", 3.97, 8.02, 11.42], ["Al", 8.06, 1.32, 12.62], ["Al", 7.18, 8.39, 11.04], ["Al", 10.46, 1.07, 2.55], ["Al", 7.98, 0.74, 1.94], ["Al", 12.54, 3.21, 4.73], ["Al", 9.56, 2.73, 0.73], ["Al", 3.4, 11.86, 3.67], ["Al", 2.73, 0.44, 7.08], ["Al", 0.22, 1.75, 11.66], ["Al", 1.17, 7.28, 11.57], ["Al", 6.59, 5.84, 4.07], ["Al", 1.41, 13.26, 13.37], ["Al", 1.65, 2.57, 8.39], ["Al", 9.15, 12.39, 7.67], ["Al", 2.53, 3.0, 10.95], ["Al", 3.98, 7.47, 0.44], ["Al", 10.86, 9.54, 7.48], ["Al", 6.98, 4.05, 8.49], ["Al", 4.79, 4.03, 5.08], ["Al", 5.98, 0.26, 11.29], ["Al", 8.0, 2.07, 10.06], ["Al", 7.45, 8.06, 8.23], ["Al", 11.72, 11.75, 8.76], ["Al", 6.67, 11.24, 10.6], ["Al", 8.71, 10.33, 6.05], ["Al", 11.01, 11.1, 11.52], ["Al", 12.41, 8.91, 4.48], ["Al", 11.84, 6.74, 11.63], ["Al", 4.6, 7.73, 4.41], ["Al", 11.01, 2.71, 11.95], ["Al", 3.58, 1.19, 12.52], ["Al", 9.91, 2.24, 4.88], ["Al", 6.8, 3.5, 0.52], ["Al", 8.08, 8.3, 0.15], ["Al", 8.6, 11.49, 1.81], ["Al", 9.99, 7.97, 5.39], ["Al", 8.53, 10.59, 12.48], ["Al", 12.96, 9.32, 12.72], ["Al", 10.02, 12.97, 0.0], ["Al", 0.43, 12.98, 2.22], ["Al", 3.08, 3.74, 2.73], ["Al", 2.8, 5.61, 6.23], ["Al", 2.47, 11.28, 6.05], ["Al", 11.87, 5.8, 4.83], ["Al", 4.16, 12.26, 0.09], ["Al", 0.24, 11.37, 4.39], ["Al", 5.51, 6.28, 9.86], ["Al", 7.21, 10.14, 3.63], ["Al", 6.97, 12.43, 13.42], ["Al", 1.42, 5.05, 9.63], ["Al", 11.34, 12.11, 2.44], ["Al", 8.75, 8.08, 2.86], ["Al", 11.08, 0.4, 6.81], ["Al", 1.96, 9.1, 9.53], ["Al", 4.39, 0.68, 4.7], ["Al", 0.17, 7.12, 2.89], ["Al", 9.25, 6.37, 12.34], ["Al", 10.11, 10.14, 3.71], ["Al", 6.22, 7.73, 1.92], ["Al", 11.02, 3.3, 7.2], ["Al", 4.65, 9.84, 2.47], ["Al", 11.96, 7.25, 7.09], ["Al", 10.67, 1.39, 9.34], ["Al", 6.82, 13.51, 8.76], ["Al", 5.66, 1.09, 0.46], ["Al", 12.64, 11.91, 0.03], ["Al", 0.75, 7.26, 5.61], ["Al", 0.99, 4.9, 4.13], ["Al", 4.62, 12.2, 7.88], ["Al", 2.21, 11.03, 1.46], ["Al", 6.61, 12.87, 6.01], ["Al", 3.03, 8.62, 6.72], ["Al", 4.13, 11.76, 10.82], ["Al", 4.1, 3.59, 0.12], ["Al", 12.41, 5.83, 9.33], ["Al", 4.05, 1.06, 9.52], ["Al", 6.87, 10.78, 7.87], ["Al", 7.16, 1.49, 4.66], ["Al", 13.38, 1.81, 6.77], ["Al", 7.98, 3.44, 3.05], ["Al", 11.07, 4.9, 0.13], ["Al", 2.85, 6.53, 2.82], ["Al", 1.98, 13.47, 10.85], ["Al", 0.72, 2.19, 2.92], ["Al", 9.21, 5.62, 4.28], ["Al", 5.43, 2.34, 2.77], ["Al", 13.54, 11.58, 10.92], ["Al", 13.43, 0.39, 9.22], ["Al", 12.78, 3.13, 9.5], ["Al", 1.55, 2.68, 0.32], ["Al", 13.28, 4.39, 1.67], ["Al", 2.01, 5.49, 0.43], ["Al", 7.39, 3.93, 5.87], ["Al", 3.47, 5.4, 11.55], ["Al", 11.45, 11.49, 5.73], ["Al", 0.14, 12.7, 6.77], ["Al", 11.09, 6.81, 2.36], ["Sc", 2.0, 9.19, 3.9], ["Sc", 5.56, 9.79, 13.1], ["Sc", 8.59, 1.68, 7.32], ["Sc", 8.52, 5.63, 1.44], ["Sc", 9.22, 5.76, 7.17], ["Sc", 5.97, 12.6, 2.69], ["Sc", 12.54, 9.04, 9.83], ["Sc", 10.11, 4.26, 9.78], ["Sc", 4.85, 9.41, 9.17], ["Sc", 10.69, 9.63, 0.88], ["Sc", 2.29, 2.74, 5.42], ["Sc", 8.95, 12.98, 10.68], ["Sc", 3.91, 4.09, 8.56], ["Sc", 5.16, 10.31, 5.55], ["Sc", 3.11, 0.8, 1.95], ["Sc", 9.07, 10.15, 9.53], ["Sc", 12.47, 1.47, 0.64], ["Sc", 0.04, 4.71, 6.96], ["Sc", 5.52, 6.34, 6.87], ["Sc", 9.18, 12.86, 4.54], ["Sc", 2.17, 10.24, 12.19], ["Sc", 0.0, 4.53, 12.17], ["Sc", 6.19, 6.12, 12.75], ["Sc", 5.55, 3.19, 11.22], ["Sc", 1.93, 11.76, 8.79], ["Sc", 12.46, 0.38, 4.36], ["Sc", 0.13, 9.8, 6.95], ["Sc", 5.44, 1.9, 7.12]]}, "run_times": ["melting and quenching, on the learned potential PET-MAD-XS, 3 runs (140 atoms): 808 to 962 s each on 4 vCPUs (AMD EPYC).", "relaxations with the learned potential PET-MAD, and not DFT, 3 runs (140 atoms): 53 to 55 s each on 4 vCPUs (AMD EPYC).", "PBEsol relaxation, in VASP, 3 runs (140 atoms): 841 to 1,510 s each on 32 vCPUs (AMD EPYC, Intel Xeon).", "r²SCAN single point with optical matrix elements, in VASP, 3 runs (140 atoms): 722 to 1,522 s each on 32 vCPUs (AMD EPYC).", "PBEsol single point with optical matrix elements, in VASP, 3 runs (140 atoms): 665 to 700 s each on 32 vCPUs (AMD EPYC).", "LDA single point with optical matrix elements, in VASP, 3 runs (140 atoms): 547 to 783 s each on 32 vCPUs (AMD EPYC)."]}